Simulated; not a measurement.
{"formula": "Rb4Y3UTe8", "space_group": "R-3m", "property": "refractive index and optical absorption", "method": {"name": "r²SCAN+rVV10 by independent particles, moved to HSE06's gap, without excitons, local fields, phonons or spin–orbit coupling", "program": "dft", "known_error": "In our test on PbTe, whose gap spin–orbit coupling nearly closes, this method falsely made it a solar cell of 28% efficiency."}, "notes": ["Spin–orbit coupling, which is left out, splits a partly filled f shell, and may change the gap and this spectrum markedly.", "The onsets share the error of HSE06's gap. We have no test on such magnets, and in our tests on four magnetic dioxides of actinides HSE06 missed the measured gap by 0.3 eV on average.", "The remaining notes are on the crystal's structure and ground state.", "A partly filled 5f shell has several states in r²SCAN, and a calculation can end in one that is up to 0.1 eV per atom above the lowest, with another gap and another ranking of the magnetic orders.", "The ground state's moments on uranium are the spins alone, without the orbital moments that spin–orbit coupling brings. The real moments on uranium, and their order, may be quite different, or they may vanish.", "The ground state's two gaps alone don't show whether spin–orbit coupling has inverted the bands.", "With spin–orbit coupling a gap in r²SCAN+rVV10 is usually too narrow, unless the bands are inverted, so it needn't be nearer the real one than the gap without.", "r²SCAN+rVV10 can choose the wrong magnetic order, or give one to a crystal that really has none."], "caution": "Some of these results are doubtful; see the notes after them.", "values": {"refractive_index_at_long_wavelengths": 2.41, "electronic_permittivity": 5.81, "refractive_index_at_589_nm": 2.39, "refractive_index_at_589_nm_by_polarisation": {"across c": 2.41, "along c": 2.36}, "birefringence_at_long_wavelengths": 0.182, "birefringence_at_589_nm": 0.047, "abbe_number": null, "onset_of_direct_absorption_at_1_per_μm_eV": 1.36, "onset_above_band_gap_eV": 0.02, "onset_of_direct_absorption_at_10_per_μm_eV": 3.51, "direct_absorption_at_589_nm_per_μm": 2.3, "efficiency_of_an_ideal_solar_cell_0.5_μm_thick_by_direct_absorption_percent": 28.2}, "structure": {"cell": {"a": 9.048, "c": 25.314}, "sites": [["Rb", "3a", 0, 0, 0], ["Rb", "9e", 0.5, 0, 0], ["Y", "9d", 0.5, 0, 0.5], ["U", "3b", 0, 0, 0.5], ["Te", "6c", 0, 0, 0.2338], ["Te", "18h", 0.1634, 0.8366, 0.0986]], "relaxed_in": "r²SCAN+rVV10", "starting_structure": "a calculated one from the Alexandria database"}, "ground_state": {"method": "r²SCAN+rVV10", "program": "dft", "energy_above_hull_meV_per_atom": 2, "magnetic_order": "ferromagnetic", "kind_of_order_is_decided_in_this_method": false}, "notes_on_the_results": {"notes": ["Spin–orbit coupling takes much of r²SCAN+rVV10's gap, so this spectrum, which lacks it, may be far from the real one.", "Every transition is moved up by 0.95 eV, which makes the least direct gap 1.34 eV, as in HSE06. That is also its band gap. The calculated cell is nearly 4 copies of a smaller one, whose bands it folds together, so the least direct gap here may be an indirect gap of that smaller cell.", "The transition across r²SCAN+rVV10's least direct gap, at Γ in this cell's folded zone, is weak: its Kane energy 2|p|²/m is 0.33 eV, as a mean over polarisations (0.50 across c and 0.00 along c). That is summed over the 3 transitions within about 0.03 eV of the lowest. The first transition at that point whose mean Kane energy is 1 eV or more lies 2.02 eV higher.", "Some polarisation reaches 1 per μm at 1.35 eV, and at 1.45 eV all of them do, a spread of 0.10 eV. By axis, it is first reached at 1.35 eV across c and 1.45 eV along c.", "Up to 8 eV, the mean ε₂, smoothed by 0.1 eV, has peaks of 1.3 at 1.7 eV, 9.5 at 3.9 eV, 7.9 at 5.9 eV and 7.6 at 6.8 eV.", "Light of 589 nm lies above the direct gap, so the index there is the real part of a complex one, which we haven't tested and which can change fast with the wavelength. The mean index rises by 0.1796 from 656 to 486 nm, for an Abbe number of 7.7, which doesn't count, since the crystal absorbs at or near those wavelengths.", "Sunlight (AM1.5G) offers 34.9 mA/cm² above the band gap of 1.34 eV, of which a film 500 nm thick on a mirror, with no reflection at its front, absorbs 29.4. With only the radiative loss of a perfect absorber with that gap, a film's efficiency would be 28.2%. That is as uncertain as the absorption near the edge.", "The shift exceeds the gap that it corrects, so the strength of the absorption near the edge is uncertain. Where that absorption is strong, the index is uncertain too, even at long wavelengths. In a magnet one shift for all transitions is crude, and those within an ion's own shell, which colour many such crystals, are missing. With uranium, spin–orbit coupling could lower the edge by anything from almost nothing to about 1.2 eV, and no value from this spectrum is corrected for that. If p, d or f levels of uranium and Te form a band edge, spin–orbit coupling mixes them, which can brighten a weak or forbidden transition, though not one that parity forbids, and can shrink the spread between polarisations. r²SCAN+rVV10 misplaces the f levels of uranium, so the transitions from or to them are unreliable.", "The remaining notes are on the crystal's structure and ground state.", "The magnetic order is undecided, since the lowest states are too close to rank with confidence. The spins lie 9.0 Å or more apart and hardly couple, so they would be paramagnetic at all but the lowest temperatures.", "In r²SCAN+rVV10, a gap as narrow as this crystal's is often half the real one, or less."]}, "run_times": {"this_property": ["HSE06 single point with band energies (16 atoms, 16 k-points, bands at 2 k-points, spin-polarised): 5.5 min on 16 vCPUs (Intel Xeon).", "HSE06 single point with band energies (16 atoms, 16 k-points, bands at 2 k-points, spin-polarised): 1.9 min on 32 vCPUs (Intel Xeon).", "PBEsol+U single point, 3 runs (16 atoms, 9 k-points, spin-polarised): 12 to 99 s each on 4 vCPUs (Intel Xeon), summing to 2.4 min.", "PBEsol+U search for the lowest filling of the orbitals (16 atoms, 9 k-points, spin-polarised, light settings): 33 s on 4 vCPUs (Intel Xeon).", "r²SCAN+rVV10 single point with independent-particle optics, 2 runs (16 atoms, 4×4×4 k-mesh, spin-polarised): 1.8 min (1 k-point for the optics, 49 empty bands) and 42 min (128 empty bands, k·p interpolation between the k-points) on 16 vCPUs (Intel Xeon).", "Together these used 14 vCPU-hours."]}}